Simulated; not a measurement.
{"material": "amorphous Ga₀.₆Si₀.₄O₁.₂₄N₀.₃₁ on 4H-SiC", "family": "amorphous insulators on GaN and silicon carbide", "design": {"channel": "4H-SiC", "host": "Ga", "guest": "Si", "share": 0.4, "nitrogen": 0.2}, "what": "one periodic stack of amorphous Ga₀.₆Si₀.₄O₁.₂₄N₀.₃₁ and 4H-SiC(0001), with two interfaces", "formula": "Ga27C120H24N15O66Si138", "method": "Quenched from the melt with the learned potential PET-MAD, and partly relaxed in r²SCAN with the channel's inner planes held. The barriers use this stack's line-up, HSE06 edges for the channel, and dielectric-dependent PBE0 edges for the vibrating glass. The channel is two mirrored halves, whose backs are capped with hydrogen and face each other across a gap.", "check_against_measurements": {"summary": "Barriers for holes were compared with 18 photoemission values from three groups, mostly of simple oxides on GaN. A change of insulator within one group's values was 0.63 eV off, against 1.03 eV for predicting no change, but among the metal oxides alone it was hardly better than predicting no change. Barriers for electrons failed the same check (1.6 eV off, no better than no change), and oxynitrides, the interface's own dipole and the other properties are unchecked.", "properties": {"barrier for holes": {"bar": "missed, with an error in a change of 0.63 eV, where 0.5 was allowed and predicting no change gives 1.03", "least_change_taken_as_resolved": "0.65 eV"}}, "failed": {"barrier for electrons": "an error in a change of 1.63 eV, against a bar of 0.50 and 1.60 for predicting no change"}}, "known_limit": "Against 12 measured cases on GaN and SiC, ten of this method's conduction edges were within about 0.8 eV, as often high as low. MgO's was about 3 eV too low, and that of an oxide of Al and Ti 1.5 eV too high. So a change in the barrier for electrons between insulators was no better than predicting none.", "caveats": ["By our own rule, a cell is partly crystallised if its cations' strongest Bragg peak is over half a perfect crystal's. Glassy ones have 0.15 to 0.4 of it, and some lie between.", "The hybrid's gaps of these glasses can miss those of real films by about 2 eV either way. Silica's is 9.9 eV against a measured 8.9 (Afanas'ev and Stesmans, 2000), and MgO's barriers on GaN are 2.3 eV for holes and 0.1 for electrons, against a measured 1.2 and 2.8 (Supardan and colleagues, 2019)."], "quench_ps": 13.8, "partly_crystallised": false, "strongest_bragg_peak_of_the_cations": 0.221, "barriers_ev": {"electrons": 0.497, "holes": 1.495}, "r2scan_gap_at_one_k_point_ev": 2.477, "largest_force_left_ev_angstrom": 0.053, "structure_from_learned_potential": {"lattice_angstrom": [[9.228, 5.328, 0.0], [-9.228, 5.328, 0.0], [0.0, 0.0, 47.772]], "sites_fractional": [["Si", 0.0019, 0.5044, 0.571], ["Si", 0.1635, 0.8331, 0.5726], ["Si", 0.999, 0.0054, 0.5779], ["Si", 0.1618, 0.3373, 0.5737], ["Si", 0.3407, 0.6721, 0.5752], ["Si", 0.3305, 0.1655, 0.574], ["Si", 0.4942, 0.4978, 0.5736], ["Si", 0.6694, 0.8469, 0.5707], ["Si", 0.4963, 0.0061, 0.5711], ["Si", 0.6662, 0.338, 0.5738], ["Si", 0.8321, 0.6705, 0.5724], ["Si", 0.832, 0.176, 0.5751], ["C", 0.1709, 0.6699, 0.5604], ["C", 0.3281, 0.0008, 0.5591], ["C", 0.165, 0.1699, 0.5626], ["C", 0.331, 0.5022, 0.5609], ["C", 0.499, 0.8389, 0.5594], ["C", 0.4975, 0.3341, 0.5608], ["C", 0.6633, 0.67, 0.5613], ["C", 0.8393, 0.0108, 0.5606], ["C", 0.6658, 0.1711, 0.5601], ["C", 0.8334, 0.5046, 0.5601], ["C", 0.9981, 0.8381, 0.5609], ["C", 0.9979, 0.3363, 0.5594], ["Si", 0.1681, 0.6673, 0.5209], ["Si", 0.3322, 0.0001, 0.5203], ["Si", 0.1656, 0.1665, 0.5219], ["Si", 0.3325, 0.5003, 0.5212], ["Si", 0.4993, 0.8339, 0.5204], ["Si", 0.4991, 0.3329, 0.5211], ["Si", 0.666, 0.667, 0.521], ["Si", 0.8356, 0.0029, 0.5213], ["Si", 0.6671, 0.1674, 0.5209], ["Si", 0.8333, 0.5006, 0.5206], ["Si", 0.9997, 0.835, 0.5213], ["Si", 0.9993, 0.3331, 0.5205], ["C", 0.1667, 0.5, 0.5079], ["C", 0.3333, 0.8333, 0.5079], ["C", 0.1667, 1.0, 0.5079], ["C", 0.3333, 0.3333, 0.5079], ["C", 0.5, 0.6667, 0.5079], ["C", 0.5, 0.1667, 0.5079], ["C", 0.6667, 0.5, 0.5079], ["C", 0.8333, 0.8333, 0.5079], ["C", 0.6667, 1.0, 0.5079], ["C", 0.8333, 0.3333, 0.5079], ["C", 0.0, 0.6667, 0.5079], ["C", 0.0, 0.1667, 0.5079], ["Si", 0.1667, 0.5, 0.4682], ["Si", 0.3333, 0.8333, 0.4682], ["Si", 0.1667, 1.0, 0.4682], ["Si", 0.3333, 0.3333, 0.4682], ["Si", 0.5, 0.6667, 0.4682], ["Si", 0.5, 0.1667, 0.4682], ["Si", 0.6667, 0.5, 0.4682], ["Si", 0.8333, 0.8333, 0.4682], ["Si", 0.6667, 1.0, 0.4682], ["Si", 0.8333, 0.3333, 0.4682], ["Si", 0.0, 0.6667, 0.4682], ["Si", 0.0, 0.1667, 0.4682], ["C", 0.1667, 0.6667, 0.455], ["C", 0.3333, 0.0, 0.455], ["C", 0.1667, 0.1667, 0.455], ["C", 0.3333, 0.5, 0.455], ["C", 0.5, 0.8333, 0.455], ["C", 0.5, 0.3333, 0.455], ["C", 0.6667, 0.6667, 0.455], ["C", 0.8333, 0.0, 0.455], ["C", 0.6667, 0.1667, 0.455], ["C", 0.8333, 0.5, 0.455], ["C", 0.0, 0.8333, 0.455], ["C", 0.0, 0.3333, 0.455], ["Si", 0.1667, 0.6667, 0.4155], ["Si", 0.3333, 0.0, 0.4155], ["Si", 0.1667, 0.1667, 0.4155], ["Si", 0.3333, 0.5, 0.4155], ["Si", 0.5, 0.8333, 0.4155], ["Si", 0.5, 0.3333, 0.4155], ["Si", 0.6667, 0.6667, 0.4155], ["Si", 0.8333, 0.0, 0.4155], ["Si", 0.6667, 0.1667, 0.4155], ["Si", 0.8333, 0.5, 0.4155], ["Si", 0.0, 0.8333, 0.4155], ["Si", 0.0, 0.3333, 0.4155], ["C", 1.0, 0.5, 0.4025], ["C", 0.1667, 0.8333, 0.4025], ["C", 0.0, 0.0, 0.4025], ["C", 0.1667, 0.3333, 0.4025], ["C", 0.3333, 0.6667, 0.4025], ["C", 0.3333, 0.1667, 0.4025], ["C", 0.5, 0.5, 0.4025], ["C", 0.6667, 0.8333, 0.4025], ["C", 0.5, 1.0, 0.4025], ["C", 0.6667, 0.3333, 0.4025], ["C", 0.8333, 0.6667, 0.4025], ["C", 0.8333, 0.1667, 0.4025], ["Si", 1.0, 0.5, 0.3628], ["Si", 0.1667, 0.8333, 0.3628], ["Si", 0.0, 0.0, 0.3628], ["Si", 0.1667, 0.3333, 0.3628], ["Si", 0.3333, 0.6667, 0.3628], ["Si", 0.3333, 0.1667, 0.3628], ["Si", 0.5, 0.5, 0.3628], ["Si", 0.6667, 0.8333, 0.3628], ["Si", 0.5, 1.0, 0.3628], ["Si", 0.6667, 0.3333, 0.3628], ["Si", 0.8333, 0.6667, 0.3628], ["Si", 0.8333, 0.1667, 0.3628], ["C", 0.1667, 0.6667, 0.3496], ["C", 0.3333, 0.0, 0.3496], ["C", 0.1667, 0.1667, 0.3496], ["C", 0.3333, 0.5, 0.3496], ["C", 0.5, 0.8333, 0.3496], ["C", 0.5, 0.3333, 0.3496], ["C", 0.6667, 0.6667, 0.3496], ["C", 0.8333, 0.0, 0.3496], ["C", 0.6667, 0.1667, 0.3496], ["C", 0.8333, 0.5, 0.3496], ["C", 0.0, 0.8333, 0.3496], ["C", 0.0, 0.3333, 0.3496], ["H", 0.1667, 0.6667, 0.3272], ["H", 0.3333, 0.0, 0.3272], ["H", 0.1667, 0.1667, 0.3272], ["H", 0.3333, 0.5, 0.3272], ["H", 0.5, 0.8333, 0.3272], ["H", 0.5, 0.3333, 0.3272], ["H", 0.6667, 0.6667, 0.3272], ["H", 0.8333, 0.0, 0.3272], ["H", 0.6667, 0.1667, 0.3272], ["H", 0.8333, 0.5, 0.3272], ["H", 0.0, 0.8333, 0.3272], ["H", 0.0, 0.3333, 0.3272], ["Si", 0.0003, 0.503, 0.0004], ["Si", 0.1669, 0.8362, 0.9998], ["Si", 0.0, 0.0042, 0.9997], ["Si", 0.165, 0.3339, 0.0009], ["Si", 0.3289, 0.6636, 0.0009], ["Si", 0.3356, 0.1692, 0.9995], ["Si", 0.4997, 0.5056, 1.0], ["Si", 0.6663, 0.8355, 0.9997], ["Si", 0.5014, 0.9984, 0.0012], ["Si", 0.6598, 0.3284, 0.9989], ["Si", 0.8294, 0.6662, 0.9983], ["Si", 0.8318, 0.1663, 0.002], ["C", 0.165, 0.6685, 0.0138], ["C", 0.3352, 0.0018, 0.0126], ["C", 0.1678, 0.1677, 0.0128], ["C", 0.3307, 0.4989, 0.0138], ["C", 0.4978, 0.8301, 0.0132], ["C", 0.4996, 0.3362, 0.0129], ["C", 0.6678, 0.6705, 0.0129], ["C", 0.8328, 0.0006, 0.0137], ["C", 0.6663, 0.167, 0.0136], ["C", 0.8301, 0.4978, 0.0116], ["C", 0.9979, 0.8349, 0.012], ["C", 0.9976, 0.3342, 0.0136], ["Si", 0.1662, 0.6671, 0.053], ["Si", 0.3335, 0.0002, 0.0525], ["Si", 0.1673, 0.1669, 0.0526], ["Si", 0.3329, 0.4995, 0.0529], ["Si", 0.4994, 0.8323, 0.0528], ["Si", 0.5, 0.334, 0.0525], ["Si", 0.6673, 0.6678, 0.0524], ["Si", 0.8332, 0.9996, 0.0531], ["Si", 0.6668, 0.1672, 0.0531], ["Si", 0.8325, 0.4995, 0.0521], ["Si", 0.9992, 0.8335, 0.0521], ["Si", 0.9994, 0.3337, 0.0531], ["C", 0.1667, 0.5, 0.0658], ["C", 0.3333, 0.8333, 0.0658], ["C", 0.1667, 1.0, 0.0658], ["C", 0.3333, 0.3333, 0.0658], ["C", 0.5, 0.6667, 0.0658], ["C", 0.5, 0.1667, 0.0658], ["C", 0.6667, 0.5, 0.0658], ["C", 0.8333, 0.8333, 0.0658], ["C", 0.6667, 1.0, 0.0658], ["C", 0.8333, 0.3333, 0.0658], ["C", 0.0, 0.6667, 0.0658], ["C", 0.0, 0.1667, 0.0658], ["Si", 0.1667, 0.5, 0.1054], ["Si", 0.3333, 0.8333, 0.1054], ["Si", 0.1667, 1.0, 0.1054], ["Si", 0.3333, 0.3333, 0.1054], ["Si", 0.5, 0.6667, 0.1054], ["Si", 0.5, 0.1667, 0.1054], ["Si", 0.6667, 0.5, 0.1054], ["Si", 0.8333, 0.8333, 0.1054], ["Si", 0.6667, 1.0, 0.1054], ["Si", 0.8333, 0.3333, 0.1054], ["Si", 0.0, 0.6667, 0.1054], ["Si", 0.0, 0.1667, 0.1054], ["C", 0.1667, 0.6667, 0.1186], ["C", 0.3333, 0.0, 0.1186], ["C", 0.1667, 0.1667, 0.1186], ["C", 0.3333, 0.5, 0.1186], ["C", 0.5, 0.8333, 0.1186], ["C", 0.5, 0.3333, 0.1186], ["C", 0.6667, 0.6667, 0.1186], ["C", 0.8333, 0.0, 0.1186], ["C", 0.6667, 0.1667, 0.1186], ["C", 0.8333, 0.5, 0.1186], ["C", 0.0, 0.8333, 0.1186], ["C", 0.0, 0.3333, 0.1186], ["Si", 0.1667, 0.6667, 0.1581], ["Si", 0.3333, 0.0, 0.1581], ["Si", 0.1667, 0.1667, 0.1581], ["Si", 0.3333, 0.5, 0.1581], ["Si", 0.5, 0.8333, 0.1581], ["Si", 0.5, 0.3333, 0.1581], ["Si", 0.6667, 0.6667, 0.1581], ["Si", 0.8333, 0.0, 0.1581], ["Si", 0.6667, 0.1667, 0.1581], ["Si", 0.8333, 0.5, 0.1581], ["Si", 0.0, 0.8333, 0.1581], ["Si", 0.0, 0.3333, 0.1581], ["C", 1.0, 0.5, 0.1712], ["C", 0.1667, 0.8333, 0.1712], ["C", 0.0, 0.0, 0.1712], ["C", 0.1667, 0.3333, 0.1712], ["C", 0.3333, 0.6667, 0.1712], ["C", 0.3333, 0.1667, 0.1712], ["C", 0.5, 0.5, 0.1712], ["C", 0.6667, 0.8333, 0.1712], ["C", 0.5, 1.0, 0.1712], ["C", 0.6667, 0.3333, 0.1712], ["C", 0.8333, 0.6667, 0.1712], ["C", 0.8333, 0.1667, 0.1712], ["Si", 1.0, 0.5, 0.2108], ["Si", 0.1667, 0.8333, 0.2108], ["Si", 0.0, 0.0, 0.2108], ["Si", 0.1667, 0.3333, 0.2108], ["Si", 0.3333, 0.6667, 0.2108], ["Si", 0.3333, 0.1667, 0.2108], ["Si", 0.5, 0.5, 0.2108], ["Si", 0.6667, 0.8333, 0.2108], ["Si", 0.5, 1.0, 0.2108], ["Si", 0.6667, 0.3333, 0.2108], ["Si", 0.8333, 0.6667, 0.2108], ["Si", 0.8333, 0.1667, 0.2108], ["C", 0.1667, 0.6667, 0.224], ["C", 0.3333, 0.0, 0.224], ["C", 0.1667, 0.1667, 0.224], ["C", 0.3333, 0.5, 0.224], ["C", 0.5, 0.8333, 0.224], ["C", 0.5, 0.3333, 0.224], ["C", 0.6667, 0.6667, 0.224], ["C", 0.8333, 0.0, 0.224], ["C", 0.6667, 0.1667, 0.224], ["C", 0.8333, 0.5, 0.224], ["C", 0.0, 0.8333, 0.224], ["C", 0.0, 0.3333, 0.224], ["H", 0.1667, 0.6667, 0.2464], ["H", 0.3333, 0.0, 0.2464], ["H", 0.1667, 0.1667, 0.2464], ["H", 0.3333, 0.5, 0.2464], ["H", 0.5, 0.8333, 0.2464], ["H", 0.5, 0.3333, 0.2464], ["H", 0.6667, 0.6667, 0.2464], ["H", 0.8333, 0.0, 0.2464], ["H", 0.6667, 0.1667, 0.2464], ["H", 0.8333, 0.5, 0.2464], ["H", 0.0, 0.8333, 0.2464], ["H", 0.0, 0.3333, 0.2464], ["Ga", 0.2611, 0.9144, 0.9054], ["Ga", 0.2163, 0.4854, 0.802], ["O", 0.9562, 0.6675, 0.8236], ["O", 0.8357, 0.6734, 0.6075], ["O", 0.7313, 0.5107, 0.7871], ["N", 0.9109, 0.5685, 0.6564], ["N", 0.1243, 0.2704, 0.8015], ["O", 0.1269, 0.5899, 0.7973], ["O", 0.6625, 0.0215, 0.9188], ["O", 0.2104, 0.0369, 0.8904], ["Ga", 0.9895, 0.2602, 0.8854], ["Ga", 0.4827, 0.4668, 0.8315], ["O", 0.0138, 0.45, 0.875], ["Si", 0.1676, 0.5011, 0.9522], ["O", 0.4812, 0.367, 0.753], ["O", 0.7219, 0.4369, 0.7326], ["Si", 0.6626, 0.9992, 0.951], ["O", 0.3066, 0.6387, 0.9669], ["O", 0.6672, 0.3427, 0.6074], ["O", 0.0789, 0.8252, 0.7812], ["O", 0.3626, 0.5359, 0.8266], ["Ga", 0.5546, 0.4266, 0.7171], ["O", 0.8139, 0.1668, 0.7941], ["N", 0.8744, 0.8532, 0.7293], ["O", 0.0184, 0.6138, 0.7347], ["O", 0.4309, 0.5317, 0.7174], ["O", 0.5518, 0.7383, 0.7564], ["Si", 0.0055, 0.505, 0.6743], ["O", 0.2973, 0.6773, 0.7345], ["O", 0.6818, 0.8789, 0.6044], ["O", 0.3325, 0.9865, 0.6539], ["Ga", 0.711, 0.8841, 0.7376], ["O", 0.6976, 0.052, 0.7441], ["O", 0.4079, 0.2113, 0.7059], ["O", 0.2316, 0.8802, 0.7206], ["N", 0.313, 0.794, 0.884], ["O", 0.6317, 0.2963, 0.9649], ["Ga", 0.1506, 0.617, 0.8931], ["O", 0.6111, 0.7087, 0.6418], ["N", 0.9819, 0.9912, 0.6138], ["Si", 0.1782, 0.7077, 0.7197], ["Si", 0.936, 0.1217, 0.7976], ["O", 0.4578, 0.1, 0.9213], ["O", 0.5774, 0.267, 0.6573], ["O", 0.3051, 0.4798, 0.7667], ["O", 0.4468, 0.3535, 0.8646], ["Si", 0.7875, 0.5414, 0.8199], ["O", 0.9857, 0.1766, 0.9185], ["O", 0.8984, 0.4002, 0.6988], ["Ga", 0.3428, 0.1549, 0.8658], ["O", 0.3694, 0.5255, 0.6587], ["O", 0.5121, 0.3684, 0.9264], ["N", 0.4828, 0.01, 0.6073], ["Ga", 0.5959, 0.4438, 0.8906], ["N", 0.6544, 0.5578, 0.6864], ["O", 0.476, 0.081, 0.8625], ["Si", 0.1039, 0.7235, 0.805], ["O", 0.5029, 0.528, 0.9668], ["Si", 0.0218, 0.0357, 0.6493], ["Ga", 0.2377, 0.009, 0.7991], ["Ga", 0.2968, 0.2988, 0.7752], ["O", 0.0027, 0.0373, 0.9655], ["O", 0.2237, 0.1176, 0.8316], ["Ga", 0.0038, 0.6769, 0.6255], ["O", 0.6921, 0.3386, 0.8899], ["O", 0.1308, 0.2614, 0.8636], ["N", 0.1373, 0.3348, 0.9649], ["Ga", 0.616, 0.1299, 0.8939], ["Si", 0.59, 0.3618, 0.777], ["N", 0.3797, 0.6814, 0.611], ["Si", 0.485, 0.228, 0.9438], ["Si", 0.7453, 0.1872, 0.7649], ["O", 0.9415, 0.0623, 0.8291], ["O", 0.6789, 0.6233, 0.9049], ["O", 0.1839, 0.1277, 0.6609], ["N", 0.2634, 0.87, 0.8177], ["N", 0.8378, 0.2135, 0.6109], ["Ga", 0.0054, 0.9172, 0.7577], ["Ga", 0.3536, 0.8872, 0.8509], ["O", 0.8299, 0.1468, 0.9654], ["Si", 0.4022, 0.6136, 0.7439], ["Ga", 0.5184, 0.6339, 0.6835], ["Ga", 0.6499, 0.182, 0.6277], ["O", 0.1742, 0.5047, 0.9194], ["O", 0.9152, 0.854, 0.66], ["Ga", 0.9989, 0.7034, 0.9471], ["O", 0.0238, 0.5144, 0.9651], ["N", 0.8238, 0.6571, 0.9625], ["Ga", 0.7995, 0.8157, 0.6251], ["O", 0.1377, 0.3448, 0.6078], ["O", 0.1632, 0.8356, 0.966], ["Si", 0.0005, 0.3544, 0.6214], ["O", 0.7758, 0.3904, 0.8288], ["O", 0.9124, 0.0018, 0.7752], ["N", 0.2257, 0.0963, 0.764], ["O", 0.671, 0.8624, 0.965], ["Ga", 0.6483, 0.5772, 0.9414], ["O", 0.7965, 0.1799, 0.8729], ["O", 0.6165, 0.0123, 0.6519], ["O", 0.6781, 0.5745, 0.8377], ["Si", 0.0021, 0.1758, 0.9509], ["Ga", 0.8108, 0.7643, 0.6951], ["Si", 0.3159, 0.9844, 0.6207], ["Ga", 0.3696, 0.1604, 0.668], ["Ga", 0.8232, 0.3595, 0.8622], ["O", 0.4761, 0.4839, 0.608], ["Ga", 0.3062, 0.0662, 0.7312], ["O", 0.3469, 0.1701, 0.9653], ["O", 0.9229, 0.0991, 0.6628], ["O", 0.5303, 0.0029, 0.9674], ["Si", 0.1116, 0.1832, 0.8344], ["Si", 0.4454, 0.5867, 0.629], ["O", 0.0378, 0.4036, 0.6535], ["Ga", 0.7391, 0.988, 0.6742], ["O", 0.0106, 0.5069, 0.606], ["O", 0.0834, 0.73, 0.9137], ["N", 0.6567, 0.828, 0.6966], ["O", 0.152, 0.64, 0.6878], ["Ga", 0.5218, 0.8698, 0.6242], ["O", 0.3214, 0.1327, 0.608], ["O", 0.612, 0.2206, 0.7732], ["N", 0.1682, 0.8302, 0.6089], ["Ga", 0.71, 0.4622, 0.6606], ["O", 0.8795, 0.337, 0.7523], ["O", 0.4582, 0.3298, 0.8017], ["Si", 0.8782, 0.4511, 0.7302]]}, "structure_after_r2scan": {"lattice_angstrom": [[9.228, 5.328, 0.0], [-9.228, 5.328, 0.0], [0.0, 0.0, 47.772]], "sites_fractional": [["Si", 0.0028, 0.5015, 0.5712], ["Si", 0.1647, 0.8304, 0.5727], ["Si", 0.0001, 0.0023, 0.5779], ["Si", 0.1631, 0.3349, 0.5737], ["Si", 0.3421, 0.6685, 0.5755], ["Si", 0.3322, 0.1632, 0.5741], ["Si", 0.4955, 0.4952, 0.5736], ["Si", 0.6704, 0.8433, 0.5711], ["Si", 0.4981, 0.0031, 0.5713], ["Si", 0.6675, 0.3357, 0.5742], ["Si", 0.8336, 0.6674, 0.5724], ["Si", 0.8328, 0.1724, 0.575], ["C", 0.1717, 0.6671, 0.5606], ["C", 0.3299, 0.9987, 0.5592], ["C", 0.1665, 0.1678, 0.5628], ["C", 0.332, 0.4994, 0.5609], ["C", 0.5001, 0.836, 0.5597], ["C", 0.4989, 0.3318, 0.561], ["C", 0.6647, 0.6674, 0.5614], ["C", 0.8397, 0.0075, 0.5607], ["C", 0.6667, 0.1689, 0.5603], ["C", 0.8344, 0.5018, 0.5603], ["C", 0.9993, 0.8357, 0.561], ["C", 0.999, 0.3338, 0.5595], ["Si", 0.1684, 0.6668, 0.521], ["Si", 0.3324, 0.9996, 0.5204], ["Si", 0.166, 0.1662, 0.5219], ["Si", 0.3326, 0.4999, 0.5212], ["Si", 0.4994, 0.8335, 0.5206], ["Si", 0.4993, 0.3325, 0.5212], ["Si", 0.6662, 0.6665, 0.5211], ["Si", 0.8357, 0.0024, 0.5213], ["Si", 0.6672, 0.1671, 0.521], ["Si", 0.8333, 0.5001, 0.5207], ["Si", 0.9999, 0.8345, 0.5213], ["Si", 0.9994, 0.3327, 0.5206], ["C", 0.1667, 0.5, 0.5079], ["C", 0.3333, 0.8333, 0.5079], ["C", 0.1667, 1.0, 0.5079], ["C", 0.3333, 0.3333, 0.5079], ["C", 0.5, 0.6667, 0.5079], ["C", 0.5, 0.1667, 0.5079], ["C", 0.6667, 0.5, 0.5079], ["C", 0.8333, 0.8333, 0.5079], ["C", 0.6667, 1.0, 0.5079], ["C", 0.8333, 0.3333, 0.5079], ["C", 0.0, 0.6667, 0.5079], ["C", 0.0, 0.1667, 0.5079], ["Si", 0.1667, 0.5, 0.4682], ["Si", 0.3333, 0.8333, 0.4682], ["Si", 0.1667, 1.0, 0.4682], ["Si", 0.3333, 0.3333, 0.4682], ["Si", 0.5, 0.6667, 0.4682], ["Si", 0.5, 0.1667, 0.4682], ["Si", 0.6667, 0.5, 0.4682], ["Si", 0.8333, 0.8333, 0.4682], ["Si", 0.6667, 1.0, 0.4682], ["Si", 0.8333, 0.3333, 0.4682], ["Si", 0.0, 0.6667, 0.4682], ["Si", 0.0, 0.1667, 0.4682], ["C", 0.1667, 0.6667, 0.455], ["C", 0.3333, 0.0, 0.455], ["C", 0.1667, 0.1667, 0.455], ["C", 0.3333, 0.5, 0.455], ["C", 0.5, 0.8333, 0.455], ["C", 0.5, 0.3333, 0.455], ["C", 0.6667, 0.6667, 0.455], ["C", 0.8333, 0.0, 0.455], ["C", 0.6667, 0.1667, 0.455], ["C", 0.8333, 0.5, 0.455], ["C", 0.0, 0.8333, 0.455], ["C", 0.0, 0.3333, 0.455], ["Si", 0.1667, 0.6667, 0.4155], ["Si", 0.3333, 0.0, 0.4155], ["Si", 0.1667, 0.1667, 0.4155], ["Si", 0.3333, 0.5, 0.4155], ["Si", 0.5, 0.8333, 0.4155], ["Si", 0.5, 0.3333, 0.4155], ["Si", 0.6667, 0.6667, 0.4155], ["Si", 0.8333, 0.0, 0.4155], ["Si", 0.6667, 0.1667, 0.4155], ["Si", 0.8333, 0.5, 0.4155], ["Si", 0.0, 0.8333, 0.4155], ["Si", 0.0, 0.3333, 0.4155], ["C", 1.0, 0.5, 0.4025], ["C", 0.1667, 0.8333, 0.4025], ["C", 0.0, 0.0, 0.4025], ["C", 0.1667, 0.3333, 0.4025], ["C", 0.3333, 0.6667, 0.4025], ["C", 0.3333, 0.1667, 0.4025], ["C", 0.5, 0.5, 0.4025], ["C", 0.6667, 0.8333, 0.4025], ["C", 0.5, 1.0, 0.4025], ["C", 0.6667, 0.3333, 0.4025], ["C", 0.8333, 0.6667, 0.4025], ["C", 0.8333, 0.1667, 0.4025], ["Si", 1.0, 0.5, 0.3628], ["Si", 0.1667, 0.8333, 0.3628], ["Si", 0.0, 0.0, 0.3628], ["Si", 0.1667, 0.3333, 0.3628], ["Si", 0.3333, 0.6667, 0.3628], ["Si", 0.3333, 0.1667, 0.3628], ["Si", 0.5, 0.5, 0.3628], ["Si", 0.6667, 0.8333, 0.3628], ["Si", 0.5, 1.0, 0.3628], ["Si", 0.6667, 0.3333, 0.3628], ["Si", 0.8333, 0.6667, 0.3628], ["Si", 0.8333, 0.1667, 0.3628], ["C", 0.1667, 0.6667, 0.3496], ["C", 0.3333, 0.0, 0.3496], ["C", 0.1667, 0.1667, 0.3496], ["C", 0.3333, 0.5, 0.3496], ["C", 0.5, 0.8333, 0.3496], ["C", 0.5, 0.3333, 0.3496], ["C", 0.6667, 0.6667, 0.3496], ["C", 0.8333, 0.0, 0.3496], ["C", 0.6667, 0.1667, 0.3496], ["C", 0.8333, 0.5, 0.3496], ["C", 0.0, 0.8333, 0.3496], ["C", 0.0, 0.3333, 0.3496], ["H", 0.1667, 0.6667, 0.3272], ["H", 0.3333, 0.0, 0.3272], ["H", 0.1667, 0.1667, 0.3272], ["H", 0.3333, 0.5, 0.3272], ["H", 0.5, 0.8333, 0.3272], ["H", 0.5, 0.3333, 0.3272], ["H", 0.6667, 0.6667, 0.3272], ["H", 0.8333, 0.0, 0.3272], ["H", 0.6667, 0.1667, 0.3272], ["H", 0.8333, 0.5, 0.3272], ["H", 0.0, 0.8333, 0.3272], ["H", 0.0, 0.3333, 0.3272], ["Si", 0.0002, 0.4995, 0.0009], ["Si", 0.166, 0.8323, 0.999], ["Si", 0.0004, 0.001, 0.0], ["Si", 0.1652, 0.3303, 0.0012], ["Si", 0.3286, 0.6606, 0.0008], ["Si", 0.3378, 0.1675, 0.999], ["Si", 0.5001, 0.5036, 0.9997], ["Si", 0.6662, 0.8321, 0.0002], ["Si", 0.502, 0.9963, 0.001], ["Si", 0.6618, 0.3277, 0.9994], ["Si", 0.8291, 0.6632, 0.9984], ["Si", 0.8319, 0.1634, 0.0021], ["C", 0.1652, 0.6663, 0.0137], ["C", 0.3347, 0.9987, 0.0121], ["C", 0.1692, 0.1651, 0.0128], ["C", 0.3312, 0.4966, 0.0138], ["C", 0.4972, 0.8277, 0.0132], ["C", 0.5003, 0.3347, 0.0129], ["C", 0.6677, 0.6678, 0.0131], ["C", 0.8331, 0.9983, 0.0139], ["C", 0.6668, 0.165, 0.0137], ["C", 0.8312, 0.4962, 0.012], ["C", 0.9984, 0.8324, 0.012], ["C", 0.9976, 0.3314, 0.0137], ["Si", 0.1663, 0.6669, 0.0528], ["Si", 0.3333, 0.9995, 0.0522], ["Si", 0.1678, 0.1666, 0.0525], ["Si", 0.333, 0.4991, 0.0529], ["Si", 0.499, 0.8316, 0.0527], ["Si", 0.5, 0.3338, 0.0524], ["Si", 0.6673, 0.6672, 0.0525], ["Si", 0.8332, 0.9991, 0.0531], ["Si", 0.6669, 0.1668, 0.053], ["Si", 0.8327, 0.4991, 0.0522], ["Si", 0.9993, 0.8331, 0.052], ["Si", 0.9991, 0.3331, 0.0532], ["C", 0.1667, 0.5, 0.0658], ["C", 0.3333, 0.8333, 0.0658], ["C", 0.1667, 1.0, 0.0658], ["C", 0.3333, 0.3333, 0.0658], ["C", 0.5, 0.6667, 0.0658], ["C", 0.5, 0.1667, 0.0658], ["C", 0.6667, 0.5, 0.0658], ["C", 0.8333, 0.8333, 0.0658], ["C", 0.6667, 1.0, 0.0658], ["C", 0.8333, 0.3333, 0.0658], ["C", 0.0, 0.6667, 0.0658], ["C", 0.0, 0.1667, 0.0658], ["Si", 0.1667, 0.5, 0.1054], ["Si", 0.3333, 0.8333, 0.1054], ["Si", 0.1667, 1.0, 0.1054], ["Si", 0.3333, 0.3333, 0.1054], ["Si", 0.5, 0.6667, 0.1054], ["Si", 0.5, 0.1667, 0.1054], ["Si", 0.6667, 0.5, 0.1054], ["Si", 0.8333, 0.8333, 0.1054], ["Si", 0.6667, 1.0, 0.1054], ["Si", 0.8333, 0.3333, 0.1054], ["Si", 0.0, 0.6667, 0.1054], ["Si", 0.0, 0.1667, 0.1054], ["C", 0.1667, 0.6667, 0.1186], ["C", 0.3333, 0.0, 0.1186], ["C", 0.1667, 0.1667, 0.1186], ["C", 0.3333, 0.5, 0.1186], ["C", 0.5, 0.8333, 0.1186], ["C", 0.5, 0.3333, 0.1186], ["C", 0.6667, 0.6667, 0.1186], ["C", 0.8333, 0.0, 0.1186], ["C", 0.6667, 0.1667, 0.1186], ["C", 0.8333, 0.5, 0.1186], ["C", 0.0, 0.8333, 0.1186], ["C", 0.0, 0.3333, 0.1186], ["Si", 0.1667, 0.6667, 0.1581], ["Si", 0.3333, 0.0, 0.1581], ["Si", 0.1667, 0.1667, 0.1581], ["Si", 0.3333, 0.5, 0.1581], ["Si", 0.5, 0.8333, 0.1581], ["Si", 0.5, 0.3333, 0.1581], ["Si", 0.6667, 0.6667, 0.1581], ["Si", 0.8333, 0.0, 0.1581], ["Si", 0.6667, 0.1667, 0.1581], ["Si", 0.8333, 0.5, 0.1581], ["Si", 0.0, 0.8333, 0.1581], ["Si", 0.0, 0.3333, 0.1581], ["C", 1.0, 0.5, 0.1712], ["C", 0.1667, 0.8333, 0.1712], ["C", 0.0, 0.0, 0.1712], ["C", 0.1667, 0.3333, 0.1712], ["C", 0.3333, 0.6667, 0.1712], ["C", 0.3333, 0.1667, 0.1712], ["C", 0.5, 0.5, 0.1712], ["C", 0.6667, 0.8333, 0.1712], ["C", 0.5, 1.0, 0.1712], ["C", 0.6667, 0.3333, 0.1712], ["C", 0.8333, 0.6667, 0.1712], ["C", 0.8333, 0.1667, 0.1712], ["Si", 1.0, 0.5, 0.2108], ["Si", 0.1667, 0.8333, 0.2108], ["Si", 0.0, 0.0, 0.2108], ["Si", 0.1667, 0.3333, 0.2108], ["Si", 0.3333, 0.6667, 0.2108], ["Si", 0.3333, 0.1667, 0.2108], ["Si", 0.5, 0.5, 0.2108], ["Si", 0.6667, 0.8333, 0.2108], ["Si", 0.5, 1.0, 0.2108], ["Si", 0.6667, 0.3333, 0.2108], ["Si", 0.8333, 0.6667, 0.2108], ["Si", 0.8333, 0.1667, 0.2108], ["C", 0.1667, 0.6667, 0.224], ["C", 0.3333, 0.0, 0.224], ["C", 0.1667, 0.1667, 0.224], ["C", 0.3333, 0.5, 0.224], ["C", 0.5, 0.8333, 0.224], ["C", 0.5, 0.3333, 0.224], ["C", 0.6667, 0.6667, 0.224], ["C", 0.8333, 0.0, 0.224], ["C", 0.6667, 0.1667, 0.224], ["C", 0.8333, 0.5, 0.224], ["C", 0.0, 0.8333, 0.224], ["C", 0.0, 0.3333, 0.224], ["H", 0.1667, 0.6667, 0.2464], ["H", 0.3333, 0.0, 0.2464], ["H", 0.1667, 0.1667, 0.2464], ["H", 0.3333, 0.5, 0.2464], ["H", 0.5, 0.8333, 0.2464], ["H", 0.5, 0.3333, 0.2464], ["H", 0.6667, 0.6667, 0.2464], ["H", 0.8333, 0.0, 0.2464], ["H", 0.6667, 0.1667, 0.2464], ["H", 0.8333, 0.5, 0.2464], ["H", 0.0, 0.8333, 0.2464], ["H", 0.0, 0.3333, 0.2464], ["Ga", 0.2216, 0.8714, 0.9026], ["Ga", 0.2313, 0.466, 0.8028], ["O", 0.9708, 0.647, 0.825], ["O", 0.8392, 0.6687, 0.6076], ["O", 0.7488, 0.5019, 0.7875], ["N", 0.9158, 0.565, 0.6567], ["N", 0.1401, 0.2507, 0.8026], ["O", 0.1387, 0.5679, 0.7982], ["O", 0.6648, 0.0056, 0.9189], ["O", 0.2139, 0.0253, 0.892], ["Ga", 0.9923, 0.2345, 0.8844], ["Ga", 0.4985, 0.4461, 0.8314], ["O", 0.0221, 0.4242, 0.8725], ["Si", 0.1659, 0.4928, 0.9526], ["O", 0.4883, 0.3452, 0.7528], ["O", 0.7267, 0.4225, 0.7372], ["Si", 0.6639, 0.9915, 0.9514], ["O", 0.3036, 0.6326, 0.9668], ["O", 0.6697, 0.338, 0.6079], ["O", 0.0897, 0.8031, 0.7821], ["O", 0.3797, 0.5174, 0.8267], ["Ga", 0.5586, 0.4108, 0.7173], ["O", 0.8325, 0.1512, 0.7944], ["N", 0.8841, 0.8305, 0.73], ["O", 0.0276, 0.5965, 0.7366], ["O", 0.4382, 0.5121, 0.7176], ["O", 0.5614, 0.7167, 0.7567], ["Si", 0.0051, 0.4969, 0.6749], ["O", 0.3052, 0.6555, 0.7348], ["O", 0.6829, 0.8735, 0.6049], ["O", 0.3333, 0.9769, 0.654], ["Ga", 0.7216, 0.8635, 0.7383], ["O", 0.7092, 0.0313, 0.7453], ["O", 0.4131, 0.1938, 0.7062], ["O", 0.2446, 0.8629, 0.7221], ["N", 0.2979, 0.7703, 0.8837], ["O", 0.6398, 0.3003, 0.9654], ["Ga", 0.1432, 0.5891, 0.8921], ["O", 0.6168, 0.6998, 0.6422], ["N", 0.983, 0.9867, 0.6141], ["Si", 0.1867, 0.6895, 0.7211], ["Si", 0.9532, 0.1038, 0.7979], ["O", 0.4823, 0.1134, 0.9212], ["O", 0.58, 0.2554, 0.6574], ["O", 0.316, 0.4596, 0.7672], ["O", 0.4613, 0.3372, 0.865], ["Si", 0.8012, 0.5239, 0.8203], ["O", 0.9884, 0.1642, 0.9188], ["O", 0.8917, 0.3947, 0.6991], ["Ga", 0.356, 0.1403, 0.8681], ["O", 0.3769, 0.5153, 0.6592], ["O", 0.5215, 0.3714, 0.9263], ["N", 0.4858, 0.0051, 0.6078], ["Ga", 0.6134, 0.4394, 0.8906], ["N", 0.6617, 0.542, 0.6871], ["O", 0.4835, 0.0629, 0.8639], ["Si", 0.1171, 0.7027, 0.8058], ["O", 0.5034, 0.5271, 0.9666], ["Si", 0.0247, 0.028, 0.6496], ["Ga", 0.2524, 0.989, 0.7999], ["Ga", 0.3137, 0.2797, 0.7766], ["O", 0.0032, 0.0313, 0.9659], ["O", 0.2396, 0.0978, 0.8327], ["Ga", 0.0074, 0.6744, 0.6259], ["O", 0.7093, 0.3336, 0.8898], ["O", 0.1397, 0.2365, 0.8645], ["N", 0.1357, 0.3282, 0.9653], ["Ga", 0.6236, 0.1214, 0.8955], ["Si", 0.6145, 0.3533, 0.7745], ["N", 0.3841, 0.6758, 0.6114], ["Si", 0.4964, 0.2313, 0.9439], ["Si", 0.7589, 0.1684, 0.7656], ["O", 0.9557, 0.04, 0.8291], ["O", 0.6918, 0.6195, 0.9045], ["O", 0.1877, 0.1202, 0.6611], ["N", 0.2776, 0.8491, 0.818], ["N", 0.8389, 0.2083, 0.611], ["Ga", 0.0159, 0.8927, 0.7584], ["Ga", 0.365, 0.8724, 0.8517], ["O", 0.8308, 0.1414, 0.9652], ["Si", 0.4105, 0.5924, 0.7445], ["Ga", 0.5273, 0.6196, 0.6839], ["Ga", 0.6522, 0.1738, 0.6277], ["O", 0.1691, 0.4894, 0.9199], ["O", 0.9216, 0.8452, 0.6598], ["Ga", 0.9923, 0.6804, 0.9478], ["O", 0.0215, 0.5078, 0.9652], ["N", 0.8219, 0.6504, 0.9627], ["Ga", 0.8029, 0.8103, 0.6251], ["O", 0.1383, 0.3415, 0.6079], ["O", 0.1571, 0.8232, 0.9651], ["Si", 0.0008, 0.3494, 0.6215], ["O", 0.7845, 0.3689, 0.8277], ["O", 0.9306, 0.9864, 0.7751], ["N", 0.2396, 0.0758, 0.7654], ["O", 0.6712, 0.8558, 0.9656], ["Ga", 0.6491, 0.5731, 0.9411], ["O", 0.7989, 0.159, 0.873], ["O", 0.6203, 0.0011, 0.6526], ["O", 0.6933, 0.5564, 0.8388], ["Si", 0.0031, 0.1686, 0.9512], ["Ga", 0.821, 0.7511, 0.6949], ["Si", 0.3188, 0.98, 0.6208], ["Ga", 0.3721, 0.1495, 0.6685], ["Ga", 0.8288, 0.3377, 0.8614], ["O", 0.4779, 0.4783, 0.6079], ["Ga", 0.3193, 0.0499, 0.7324], ["O", 0.3551, 0.1708, 0.9649], ["O", 0.9243, 0.0867, 0.6642], ["O", 0.534, 0.0005, 0.9673], ["Si", 0.1253, 0.1607, 0.8352], ["Si", 0.4499, 0.5807, 0.6294], ["O", 0.0336, 0.3929, 0.654], ["Ga", 0.74, 0.9733, 0.6751], ["O", 0.0124, 0.5023, 0.6064], ["O", 0.0589, 0.6928, 0.9126], ["N", 0.6674, 0.8124, 0.6974], ["O", 0.1538, 0.6248, 0.689], ["Ga", 0.5231, 0.8638, 0.6247], ["O", 0.3253, 0.1287, 0.6081], ["O", 0.6287, 0.2053, 0.7736], ["N", 0.1709, 0.827, 0.6089], ["Ga", 0.7139, 0.451, 0.6597], ["O", 0.8895, 0.3169, 0.7515], ["O", 0.4796, 0.318, 0.801], ["Si", 0.8843, 0.4369, 0.7318]]}, "definitions": "The barrier for holes is the channel's valence edge less the insulator's, and that for electrons is the insulator's conduction edge less the channel's. By our own rule, the glass's valence edge passes over one filled level for every 20 anions, which in oxides usually puts it 0.2 to 0.7 eV under the highest, and with nitrogen can put it further. Its conduction edge passes over up to as many empty levels that are spread over fewer than ten atoms.", "run_times": ["r²SCAN and HSE06 on the channel's crystal (8 atoms): 8 s on 16 vCPUs (Intel Xeon).", "melt, quench and vibrations of the glass with PET-MAD, 6 runs (122 atoms): 2,170 to 2,430 s each on 4 vCPUs (AMD EPYC).", "r²SCAN relaxation of the glass in the DFT code, 6 runs (122 atoms): 213 to 1,553 s each on 16 vCPUs (AMD EPYC, Intel Xeon).", "levels of the glass in the DFT code, once with HSE06 and twice with dielectric-dependent PBE0, 6 runs (122 atoms): 435 to 657 s each on 16 vCPUs (AMD EPYC, Intel Xeon).", "melt and quench of the insulator on the channel with PET-MAD, 10 runs (294 atoms): 755 to 1,764 s each on 16 vCPUs (AMD EPYC, Intel Xeon).", "r²SCAN relaxation of the stack in the DFT code, 10 runs (390 atoms): 219 to 410 s each on 16 vCPUs (AMD EPYC, Intel Xeon)."]}